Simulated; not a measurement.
{"formula": "PrNi2Sb2", "space_group": "P4/nmm", "property": "optical response and colour of a metal", "method": {"name": "r²SCAN", "program": "our DFT code", "known_error": "In our tests on 21 metals, its reflectance near 633 nm missed the measured one by 4 percentage points in the median, but by 19 to 28 in copper, TiN and AuAl₂, and in an earlier test by 38 in VN."}, "notes": ["The spectrum is that of independent particles, without local fields or spin–orbit coupling. The free electrons' damping isn't calculated, but taken as 0.1 eV. The transitions between bands are smeared by 0.1 eV, and their lifetimes, which would smooth peaks and dips, are left out.", "A reflectance is a flat surface's at normal incidence, and the colour is that of its mirror reflection in daylight. They and ε are means over polarisations. The film is free-standing and has that mean ε, and the sunlight is AM1.5G. The sphere is far smaller than the wavelength, and a value for a range is a mean over photon energy.", "The 4f electrons of Pr are held in the core, so every transition from or to them is missing.", "The lowest plasmon is taken as the first energy at which ε₁ rises through zero with an ε₂ under 2, or under 5 if that zero is sharp. The strongest peak of energy loss can lie far higher. Over 8 eV ε₁ often grazes zero, so the plasmon can be many eV wide, and another zero could have counted. Its energy hasn't been tested against measurement.", "The remaining notes are on the crystal's structure and ground state.", "Pr is calculated as trivalent, with its 4f electrons held in the core, so their moment and levels are left out. Its PAW file is pslibrary's, regenerated with an added f projector that was set by agreement with VASP.", "The ground state's values with spin–orbit coupling are our DFT code's without it, plus the changes that VASP finds in r²SCAN, since our DFT code can't add it with our PAW files that hold 4f electrons in the core."], "caution": "The crystal's structure or ground state is in some doubt; see the notes after the results.", "values": {"unscreened_plasma_energy_of_free_electrons_eV": 3.84, "least_unscreened_plasma_energy_over_polarisations_eV": 3.38, "polarisation_of_plasmon_and_onset": "across c", "lowest_plasmon_eV": 15.19, "interband_onset_eV": null, "reflectance_percent": {"450 nm": 46, "550 nm": 51, "633 nm": 53, "650 nm": 53}, "permittivity_at_633_nm": {"ε1": 0.14, "ε2": 19}, "interband_ε2": {"0.5 eV": 50, "0.75 eV": 46, "1 eV": 25, "1.25 eV": 20, "1.5 eV": 21, "2 eV": 18, "3 eV": 11, "5 eV": 8.6}, "colour_CIELAB": {"L*": 77, "a*": -1, "b*": 5, "C*": 5}, "sunlight_absorbed_by_an_opaque_piece_percent": 45, "daylight_through_a_10_nm_film_percent": 27, "width_of_hyperbolic_range_eV": 0.0, "absorption_of_a_small_sphere_in_water_um2_per_um3": {"400 to 700 nm": 17, "700 to 1350 nm": 6.5}, "mean_interband_ε2_from_800_to_2500_nm": 32}, "structure": {"origin_choice": 2, "cell": {"a": 4.47, "c": 9.979}, "sites": [["Pr", "2c", 0.25, 0.25, 0.239], ["Ni", "2a", 0.75, 0.25, 0], ["Ni", "2c", 0.25, 0.25, 0.6222], ["Sb", "2b", 0.75, 0.25, 0.5], ["Sb", "2c", 0.25, 0.25, 0.8745]], "relaxed_in": "r²SCAN", "starting_structure": "a calculated one from the Materials Project"}, "ground_state": {"method": "r²SCAN", "program": "our DFT code", "energy_above_hull_meV_per_atom": 0, "magnetic_order_without_4f_moments": "none"}, "notes_on_the_results": {"notes": ["The free electrons' plasma energy is 3.84 eV (4.1 across c and 3.4 along c). The plasmon is given for light polarised across c, where the crystal conducts best. That polarisation's ε₁ first rises through zero at 1.37 eV, but with an ε₂ of 23 that is too damped to count as a plasmon. The lowest zero that is sharp, or has little loss, is the plasmon at 15.19 eV.", "Up to 8 eV, the mean ε₂ of the transitions between bands has local peaks of 13 at 3.8 eV and 11 at 5.6 eV. For light polarised across c, the ε₂ of the transitions between bands is already over 1 at 0.3 eV, the lowest energy that is looked at, so no onset is given. A clear window, in which it stays under 1 just above the plasmon, is looked for only where the plasmon lies under 5 eV.", "At 633 nm, by axis, ε is −2.0 + 21i across c and 4.3 + 16i along c. Depending on the polarisation, it reflects 56% across c and 46% along c, a contrast of 10 points.", "The absorption of a small sphere of it in water has no strong, clear peak between 0.5 and 5 eV, but rises to 51 μm² per μm³ by 5 eV. The sphere's plasmon needs ε₁ near −3.5 and a small ε₂.", "From 1.56 eV to 2.90 eV, ε₁ is negative for one polarisation and positive for another, and that is the widest of several such stretches. But to count as hyperbolic it has to be larger in size than ε₂ in both, and no such range is 0.05 eV wide. Within that stretch it comes nearest at 2.42 eV, where ε is −3.0 + 15i across c and 2.9 + 15i along c.", "The remaining notes are on the crystal's structure and ground state.", "Learned potentials relaxed some other structures of this formula and put them higher, and DFT didn't calculate them, so one may still be lower."]}, "run_times": {"this_property": ["Our DFT code, r²SCAN single point with independent-particle optics (10 atoms, 294 k-points, 88 empty bands): 33 min on 4 vCPUs (AMD EPYC)."]}}